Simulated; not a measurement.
{"formula": "C9H11NO3S", "space_group": "P-1", "property": "spin–orbit splittings at the band edges", "method": {"name": "r²SCAN with spin–orbit coupling", "program": "dft", "known_error": "In our tests on 11 semiconductors with no atom heavier than tellurium, r²SCAN's split-off energies were typically 5% under the measured ones (in Carrier and Wei, arXiv:cond-mat/0403409), while its gaps are usually too narrow, and its spin splittings have had only one test against measurement (Sakano et al., arXiv:1205.3005)."}, "notes": ["The bands, and so the gap, were made self-consistent with spin–orbit coupling, with no atom moved.", "The crystal has an inversion, which with time reversal keeps every level twofold, so no band's spins are split.", "Coordinates of k are in the reciprocal axes of the conventional cell.", "The remaining notes are on the crystal's structure and ground state.", "In a crystal of molecules, the gap in r²SCAN+rVV10 was typically 35 to 45% narrower than by G₀W₀ in our tests."], "structure": {"cell": {"a": 5.518, "b": 9.384, "c": 9.152, "alpha": 99.08, "beta": 98.93, "gamma": 104.97}, "sites": [["C", "2i", 0.0129, 0.1555, 0.2088], ["C", "2i", 0.049, 0.9999, 0.2041], ["C", "2i", 0.0947, 0.3755, 0.1551], ["C", "2i", 0.1238, 0.2595, 0.3702], ["C", "2i", 0.1732, 0.4174, 0.3312], ["C", "2i", 0.194, 0.6869, 0.8824], ["C", "2i", 0.1996, 0.1153, 0.7969], ["C", "2i", 0.2456, 0.8236, 0.8494], ["C", "2i", 0.3668, 0.2196, 0.4285], ["H", "2i", -0.0128, 0.2372, 0.4444], ["H", "2i", 0.0618, 0.4857, 0.3801], ["H", "2i", 0.1181, 0.9654, 0.1026], ["H", "2i", 0.1859, 0.4597, 0.0965], ["H", "2i", 0.2782, 0.089, 0.6968], ["H", "2i", 0.3262, 0.6238, 0.9117], ["H", "2i", 0.3461, 0.1292, 0.8972], ["H", "2i", 0.376, 0.4804, 0.365], ["H", "2i", 0.4292, 0.8965, 0.8431], ["H", "2i", 0.43, 0.2508, 0.5513], ["H", "2i", 0.4768, 0.7261, 0.6223], ["O", "2i", 0.0396, 0.7102, 0.2057], ["O", "2i", 0.1735, 0.2403, 0.1231], ["O", "2i", 0.3701, 0.3709, 0.8111], ["N", "2i", 0.1718, 0.2705, 0.8011], ["S", "2i", 0.2941, 0.0156, 0.3711]], "relaxed_in": "r²SCAN+rVV10", "starting_structure": "a measured one from the Crystallography Open Database"}, "values": {"r²SCAN_gap_without_the_coupling_eV": 2.1, "r²SCAN_gap_with_the_coupling_eV": 2.1, "valence_top_at": "zone-boundary point k = (0.5, 0, 0)", "conduction_bottom_at": "zone-boundary point k = (0, 0.5, 0)", "valence_spin_splitting_meV": 0, "valence_spin_splitting_coefficient_α_eV_Å": 0, "conduction_spin_splitting_meV": 0, "conduction_spin_splitting_coefficient_α_eV_Å": 0}, "ground_state": {"method": "r²SCAN+rVV10", "program": "dft", "energy_above_hull_meV_per_atom": 366, "magnetic_order": "none"}, "notes_on_the_results": {"notes": ["Without the coupling, neither edge is a threefold level that lies clear of the other bands, so no split-off energy is given.", "The remaining notes are on the crystal's structure and ground state.", "Its volume ends 9% smaller and its cell's c ends 6% shorter than in the measured structure from which it began. The calculation leaves out thermal and zero-point expansion."]}, "run_times": {"this_property": ["r²SCAN single point, 2 runs (50 atoms): 7 s (24 k-points) and 40 s (96 k-points) on 16 vCPUs (Intel Xeon).", "r²SCAN single point with band energies, 2 runs (50 atoms, 24 k-points): 14 s (bands at 52 k-points) and 25 s (bands at 114 k-points) on 16 vCPUs (Intel Xeon).", "r²SCAN+SOC single point with band energies (50 atoms, 24 k-points, with a search for the band edges over many further k-points): 57 s on 16 vCPUs (Intel Xeon).", "Together these used 38 vCPU-minutes."]}}